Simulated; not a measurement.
{"formula": "La2YAuTe5", "space_group": "Cmc2_1", "property": "relaxed structure and formation energy", "method": {"name": "r²SCAN+rVV10", "program": "dft"}, "notes": ["A learned potential took the relaxation's first steps, and DFT finished it. No distortion of lower symmetry was looked for, except any that an order of spins or orbitals brings, so the crystal may be unstable against one.", "The values with spin–orbit coupling rest on a further run, with no atom moved. All the others leave it out.", "The hull is built from a list of measured and predicted phases of these elements, in the same method. Most of those were relaxed by a learned potential and then loosely by DFT, which in a few left the potential's cell as it was.", "In our tests the cohesive energies of 22 transition metals missed by 0.4 eV per atom on average, and a compound carries its elements' errors in proportion.", "A label such as La1 counts that element's sites, in the structure's order.", "Our list of phases has no other structure of this formula, so none was compared.", "Its band edges weren't searched for again with spin–orbit coupling, so its gap with that may be too wide. Its two gaps alone don't show whether spin–orbit coupling has inverted the bands.", "Without spin–orbit coupling, a narrow gap in r²SCAN+rVV10 of a compound of Sb, Te, Hg or Tl can be too wide as well as too narrow."], "caution": "Some of these results are doubtful; see the notes after them.", "structure": {"cell": {"a": 4.397, "b": 19.082, "c": 13.211}, "sites": [["La", "4a", 0, 0.1141, 0], ["La", "4a", 0, 0.1225, 0.378], ["Y", "4a", 0, 0.1889, 0.6788], ["Au", "4a", 0, 0.4278, 0.2328], ["Te", "4a", 0, 0.0386, 0.6217], ["Te", "4a", 0, 0.2904, 0.0184], ["Te", "4a", 0, 0.3043, 0.3454], ["Te", "4a", 0, 0.3533, 0.687], ["Te", "4a", 0, 0.4996, 0.9134]], "relaxed_in": "r²SCAN+rVV10", "before_relaxation": {"source": "a calculated one from the Alexandria database", "space_group": "Cmc2_1", "cell": {"a": 4.415, "b": 19.221, "c": 13.278}, "sites": [["La", "4a", 0, 0.1139, 0], ["La", "4a", 0, 0.1231, 0.3786], ["Y", "4a", 0, 0.1893, 0.6787], ["Au", "4a", 0, 0.4274, 0.2318], ["Te", "4a", 0, 0.0397, 0.6177], ["Te", "4a", 0, 0.2896, 0.0178], ["Te", "4a", 0, 0.3041, 0.3469], ["Te", "4a", 0, 0.3536, 0.6872], ["Te", "4a", 0, 0.4995, 0.9128]]}}, "values": {"formation_energy_eV_per_atom": -1.511, "energy_above_hull_meV_per_atom": 30, "cohesive_energy_eV_per_atom": 4.75, "band_gap_eV": 0.18, "gap_is_direct": true, "least_direct_gap_eV": 0.18, "density_g_per_cm3": 7.2, "volume_Å3_per_atom": 30.79, "magnetic_order": "none", "formation_energy_with_spin_orbit_eV_per_atom": -1.504, "band_gap_with_spin_orbit_eV": 0.15, "least_direct_gap_with_spin_orbit_eV": 0.15, "dimensions_of_bonding": 3, "is_polar": true, "nearest_neighbours_Å": {"Au–Te": 2.72, "Y–Te": 2.97, "La–Te": 3.24}, "neighbours": {"La1 and La2": "8 Te at 3.24 to 3.60 Å", "Y": "6 Te at 2.97 to 3.14 Å and 2 Au at 3.21 Å [YTe₆ octahedron, angles 84 to 103°]", "Au": "4 Te (2 at 2.72, 1 at 2.76 and 1 at 2.79 Å) and 2 Y at 3.21 Å [AuTe₄, with angles of 88, 108, 110 and 119°]", "Te1": "2 Au at 2.72 Å, 1 Y at 2.97 Å and 2 La at 3.33 and 3.60 Å", "Te2": "2 Y at 3.08 Å and 3 La (2 at 3.32 and 1 at 3.37 Å)", "Te3": "1 Au at 2.79 Å, 2 Y at 3.11 Å and 3 La (2 at 3.38 and 1 at 3.50 Å)", "Te4": "1 Y at 3.14 Å and 4 La (2 at 3.36 and 2 at 3.38 Å)", "Te5": "1 Au at 2.76 Å and 4 La (2 at 3.24 and 2 at 3.30 Å)"}, "lowest_mixture_of_other_formulas": [{"formula": "La6Te11", "space_group": "C222", "share_of_atoms": 0.472, "formation_energy_eV_per_atom": -1.717, "structure_is_from": "our own calculations"}, {"formula": "Y2Te3", "space_group": "Fddd", "share_of_atoms": 0.232, "formation_energy_eV_per_atom": -1.685, "structure_is_from": "the Materials Project"}, {"formula": "La3YTe6", "space_group": "Pnnm", "share_of_atoms": 0.185, "formation_energy_eV_per_atom": -1.837, "structure_is_by_analogy": true}, {"formula": "Au", "share_of_atoms": 0.111}], "energy_above_that_mixture_meV_per_atom": 30}, "notes_on_the_results": {"notes": ["With a gap as narrow as this crystal's, r²SCAN+rVV10 can put the wrong valley lowest, as it does in Ge.", "Through its 8 Te, La1 shares faces with 3 La, edges with 3 La, 3 Y and 2 Au, and corners with 4 La, 3 Y and 2 Au. Through its 8 Te, La2 shares faces with 3 La and 1 Y, edges with 3 La and 2 Y, and corners with 4 La, 2 Y and 5 Au. Through its 6 Te, Y shares a face with 1 La, edges with 5 La, 2 Y and 2 Au, and corners with 5 La. Through its 4 Te, Au shares edges with 2 La and 2 Y, and corners with 7 La and 2 Au (Au–Te–Au 108°).", "The formation energy is relative to double hcp La, hcp Y (ferromagnetic in r²SCAN+rVV10, unlike the real metal; the moments lower that metal by about 40 meV per Y atom), fcc Au and trigonal Te.", "No moments survive from a start with parallel spins.", "The band gap is direct, at Γ."], "on_the_method": {"known_error": "On compounds with a large volume per atom in our tests, it missed measured formation enthalpies by 0.06 eV per atom and volumes by 1.7% on average. Its competing phases and elements may have used any of our builds. Put on one zero, their energies agreed within 0.13 meV per atom in nine of ten, but about one magnetic run in fifty ended in another state."}}, "run_times": {"relaxation_and_ground_state": ["The learned potential PET-MAD, first guess at the structure, which DFT may not use (18 atoms): 10 s on 4 vCPUs (AMD EPYC).", "r²SCAN+rVV10 single point, 4 runs (18 atoms): from 18 s (24 k-points, light settings) to 49 s (20 k-points, spin-polarised) on 4 vCPUs (AMD EPYC), summing to 2.0 min.", "r²SCAN+rVV10 single point (18 atoms, 80 k-points): 23 s on 16 vCPUs (AMD EPYC).", "r²SCAN+rVV10 relaxation (18 atoms, 40 k-points, 6 steps): 29 s on 16 vCPUs (AMD EPYC).", "r²SCAN+rVV10 single point with band energies, 2 runs (18 atoms, 80 k-points): 23 s (bands at 4 k-points) and 38 s (bands at 50 k-points) on 16 vCPUs (AMD EPYC).", "r²SCAN+rVV10+SOC single point with band energies (18 atoms, 24 k-points, bands at 9 k-points): 51 s on 16 vCPUs (AMD EPYC).", "Together these used 53 vCPU-minutes."]}}